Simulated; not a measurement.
{"formula": "Ca6Sn2O", "space_group": "Fm-3m", "property": "band gap", "method": {"name": "HSE06, without phonons or spin–orbit coupling, but for the values that name the coupling", "program": "dft"}, "notes": ["HSE06's band edges were sought on its k-mesh, at points where the ground state's bands lie at or near their edges, and where its own levels pointed to a narrower gap. So a place that symmetry doesn't fix is usually taken from those bands, and is only rough.", "The change that spin–orbit coupling makes to the gap is from HSE06 made self-consistent with it.", "Coordinates of k are in the reciprocal axes of the conventional cell."], "structure": {"cell": {"a": 9.831}, "sites": [["Ca", "24e", 0.2442, 0, 0], ["Sn", "8c", 0.25, 0.25, 0.25], ["O", "4a", 0, 0, 0]], "relaxed_in": "r²SCAN", "starting_structure": "a calculated one from the Alexandria database"}, "values": {"band_gap_eV": 0.65, "gap_type": "indirect", "valence_top_at": "near k = (0.17, 0.17, 0.17)", "conduction_bottom_at": "Γ", "least_direct_gap_eV": 0.79, "least_direct_gap_at": "Γ", "band_gap_with_spin_orbit_eV": 0.64, "least_direct_gap_with_spin_orbit_eV": 0.68}, "ground_state": {"method": "r²SCAN", "program": "dft", "energy_above_hull_meV_per_atom": 30, "band_gap_eV": 0.44, "band_gap_with_spin_orbit_eV": 0.43, "magnetic_order": "none"}, "notes_on_the_results": {"notes": ["At their nearest, the two edges' k-points lie 0.18 Å⁻¹ apart."], "on_the_method": {"known_error": "In our tests on 27 semiconductors to which it gave under 1 eV, HSE06 missed the measured gap by 0.2 eV on average."}}, "run_times": {"this_property": ["HSE06 single point with band energies, 2 runs (9 atoms, bands at 1 k-point): 13 s (16 k-points) and 15 s (4×4×4 k-mesh) on 16 vCPUs (AMD EPYC).", "HSE06+SOC single point with band energies (9 atoms, 16 k-points, bands at 1 k-point): 50 s on 16 vCPUs (AMD EPYC).", "Together these used 21 vCPU-minutes."]}}